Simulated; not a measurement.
{"formula": "Cs2KInF6", "space_group": "Fm-3m", "property": "Bader charges", "method": {"name": "r²SCAN, with Bader's analysis of the density", "program": "our DFT code", "known_error": "In our tests on over 100 crystals, our DFT code's and VASP's mean charges of an element differed by 0.01 e in the median, and by about 0.3 e at most, in perchlorates, where our DFT code's match a calculation with all the electrons."}, "notes": ["A Bader charge is not an oxidation state: in a salt it's usually smaller, and in an alloy it also counts how the atoms share the space.", "Our own script averages the atoms' charges, and gives any maximum of the density on a bond between two like atoms of a non-metal or metalloid to those atoms.", "The remaining notes are on the crystal's structure and ground state.", "The gap of a halide in r²SCAN is typically 25 to 35% too narrow, by our tests."], "structure": {"cell": {"a": 9.258}, "sites": [["Cs", "8c", 0.25, 0.25, 0.25], ["K", "4a", 0, 0, 0], ["In", "4b", 0.5, 0.5, 0.5], ["F", "24e", 0.2752, 0, 0]], "relaxed_in": "r²SCAN", "starting_structure": "a calculated one from the Materials Project"}, "values": {"mean_charges_e": {"Cs": 0.92, "K": 0.89, "In": 2.17, "F": -0.82}, "mean_basin_volumes_Å3": {"Cs": 35.3, "K": 17.9, "In": 10.9, "F": 16.5}}, "ground_state": {"method": "r²SCAN", "program": "our DFT code", "energy_above_hull_meV_per_atom": 0, "magnetic_order": "none"}, "run_times": {"this_property": ["Our DFT code, r²SCAN single point with Bader charges (10 atoms, 6×6×6 k-mesh): 8 s on 4 vCPUs (Intel Xeon)."]}}